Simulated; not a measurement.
{"formula": "PtAuGa", "space_group": "Imm2", "property": "orbital make-up of the electronic states", "method": {"name": "r²SCAN, with Löwdin's projections of the states", "program": "our DFT code", "known_error": "In our tests on 61 crystals, our DFT code and VASP agreed within 0.05 eV on a centre and 1 point on a share nine times in ten, but another choice of orbitals often changes a share by 10 to 60% of itself, and typically moves a centre by 0.1 eV, or by 0.3 for an early metal's d and 0.7 for a metal's p."}, "notes": ["Our DFT code projects the states on free atoms' orbitals, made orthogonal by Löwdin's method, and our own script averages over energy, so counts and shares are approximate.", "A shell's centre is the mean energy of the middle 80% of its filled states, over all its element's atoms, and its marks are the means around their 10% and 90% points. Its count includes its share of the bonds, so a formally empty shell has one too.", "Energies are from the Fermi level, and states are counted down to −12 eV, or −17 for Ga 4s and Ga 4p. A shell may have gaps between its marks, so its centre is a mean and needn't be a level. Weight in a distant band can pull a mark far out, and the centre too.", "Densities of states are of both spins, and are converged to about 5%, except beside narrow peaks and in dips. Those at the Fermi level are averaged over about 0.1 eV, so beside a steep edge they take in its tail.", "The rest of the states lies in shells that aren't named, such as most elements' outer s, or in no orbital, as between the atoms. Most metals' empty p shells aren't projected on, so their neighbours' counts and shares take in part of that weight.", "These states are calculated without spin–orbit coupling, which would split Au 5d and Pt 5d."], "values": {"filled_shells": {"Pt 5d": {"electrons_per_atom": 9.0, "centre_eV": -3.45, "lower_mark_eV": -5.8, "upper_mark_eV": -1.6}, "Au 5d": {"electrons_per_atom": 9.7, "centre_eV": -4.44, "lower_mark_eV": -6.0, "upper_mark_eV": -2.5}, "Ga 4s": {"electrons_per_atom": 1.3, "centre_eV": -7.01, "lower_mark_eV": -9.5, "upper_mark_eV": -1.4}, "Ga 4p": {"electrons_per_atom": 2.2, "centre_eV": -4.17, "lower_mark_eV": -7.3, "upper_mark_eV": -0.8}}, "states_at_the_fermi_level_per_eV_per_atom": 0.34, "mean_states_per_eV_per_atom_in_ranges_from_the_fermi_level": {"−1.5 to 0 eV": 0.41, "−0.3 to 0 eV": 0.33, "0 to 0.3 eV": 0.32, "0 to 1.5 eV": 0.26}, "shares_at_the_fermi_level_percent": {"Ga 4p": 36, "Pt 5d": 29, "Au 5d": 9, "Ga 4s": 9, "the rest": 16}, "states_at_the_fermi_level_per_eV_per_atom_of_its_element": {"Pt 5d": 0.29, "Au 5d": 0.097, "Ga 4s": 0.094, "Ga 4p": 0.37}}, "structure": {"cell": {"a": 4.001, "b": 12.638, "c": 6.145}, "sites": [["Pt", "2a", 0, 0, 0], ["Pt", "4d", 0, 0.3355, 0.461], ["Au", "2b", 0, 0.5, 0.8245], ["Au", "4d", 0, 0.1295, 0.5996], ["Ga", "2b", 0, 0.5, 0.2339], ["Ga", "4d", 0, 0.1887, 0.1912]], "relaxed_in": "r²SCAN", "starting_structure": "a calculated one from the Alexandria database"}, "ground_state": {"method": "r²SCAN", "program": "our DFT code", "energy_above_hull_meV_per_atom": 109, "magnetic_order": "none"}, "notes_on_the_results": {"notes": ["Within 1.5 eV of the Fermi level the density of states, per eV and atom and averaged over about 0.1 eV, is highest (0.66) at −1.40 eV. Within 1.5 eV of the Fermi level it is lowest (0.19) at +1.00 eV."]}, "run_times": {"this_property": ["Our DFT code, r²SCAN single point with density of states (9 atoms, 9×9×9 k-mesh, 17×17×17 k-mesh for the density of states): 67 s on 16 vCPUs (AMD EPYC)."]}}